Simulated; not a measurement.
{"formula": "LiCl", "space_group": "Fm-3m", "property": "the band gap as a Kohn–Sham gap plus an explicit derivative discontinuity", "method": {"name": "the GLLB-SC potential, starting from the crystal as relaxed in r²SCAN", "program": "GPAW 26.7.0", "run_in": "GLLB-SC", "in_general": "Kuisma and colleagues' potential (2010) models exact exchange, and jumps when an electron is added. It runs self-consistently on the ground state's structure, in any antiferromagnetic order, without spin–orbit coupling. Against measured gaps (Tran and Blaha's list, 2017), at measured cells, ours err by 0.35 eV without bias for 29 common s–p semiconductors. They average 0.8 eV too high for 19 wide-gap insulators, and 0.9 too low for four copper(I) compounds. GPAW gives the levels and the discontinuity, and our own scripts find the band edges. Any check in JDFTx uses pseudopotentials from an atomic solver of our own, since it can't read GPAW's files."}, "structure": {"cell": {"a": 5.113}, "sites": [["Li", "4a", 0, 0, 0], ["Cl", "4b", 0.5, 0.5, 0.5]], "relaxed_in": "r²SCAN", "starting_structure": "a measured one from the Crystallography Open Database"}, "values": {"band_gap_in_GLLB-SC_in_eV": 10.46, "excess_of_the_least_direct_gap_over_the_band_gap_in_GLLB-SC_in_eV": 0}, "notes_on_the_results": {"notes": ["Band gap in GLLB-SC, by GPAW, on the structure that r²SCAN gave: 10.46 eV, direct, at Γ.", "The Kohn–Sham levels lie 7.44 eV apart, and the derivative discontinuity raises the empty ones by 3.02 eV.", "Band gap in r²SCAN itself, by our DFT code in the ground state: 7.29 eV, direct, at Γ."]}, "run_times": {"this_calculation": ["GPAW, GLLB-SC ground state and band-edge search (2 atoms, 7×7×7 k-mesh): 9 s on 16 vCPUs (Intel Xeon)."]}}